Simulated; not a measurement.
{"formula": "La2CoAlO6", "space_group": "R-3", "property": "band gap", "method": {"name": "HSE06, without phonons or spin–orbit coupling, but for the values that name the coupling", "program": "dft", "known_error": "In our tests on eight compounds of Cr, Fe, Co or Ni without moments, HSE06's gap was always wider than the measured one, by 0.5 to 2.3 eV, about as much as it lay above plain r²SCAN's."}, "notes": ["If this gap lies between the filled and the empty d levels of Co, HSE06 may overstate it, since in pyrite it sets such levels over 1 eV farther apart than GW does (Zhang and Jiang, 2021, Front. Chem. 9, 747972).", "Coordinates of k are in the reciprocal axes of the conventional cell."], "caution": "The crystal's structure or ground state is in some doubt; see the notes after the results.", "values": {"band_gap_eV": 3.99, "gap_type": "direct", "valence_top_at": "zone-boundary point k = (0, 0.5, 1)", "conduction_bottom_at": "zone-boundary point k = (0, 0.5, 1)", "least_direct_gap_eV": 3.99, "band_gap_with_spin_orbit_eV": 3.98}, "structure": {"cell": {"a": 5.379, "c": 13.082}, "sites": [["La", "6c", 0, 0, 0.2498], ["Co", "3a", 0, 0, 0], ["Al", "3b", 0, 0, 0.5], ["O", "18f", 0.002, 0.4641, 0.2495]], "relaxed_in": "r²SCAN+U (U = 2.3 eV on Co)", "starting_structure": "a calculated one from the Alexandria database"}, "ground_state": {"method": "r²SCAN+U", "program": "dft", "energy_above_hull_meV_per_atom": 0, "band_gap_eV": 2.67, "magnetic_order": "none"}, "notes_on_the_results": {"notes": ["The gap with spin–orbit coupling is HSE06's, less the 0.01 eV that the coupling takes from the gap in r²SCAN on this structure.", "The remaining notes are on the crystal's structure and ground state.", "In its magnetic order, a distortion shifts atoms by up to 0.02 Å, which is averaged out in the structure that is given."]}, "run_times": {"this_property": ["HSE06 single point with band energies (10 atoms, 108 k-points, bands at 4 k-points): 18 s on 16 vCPUs (AMD EPYC).", "r²SCAN single point, 2 runs (10 atoms): 7 s (98 k-points) and 13 s (7×7×7 k-mesh) on 4 vCPUs (AMD EPYC).", "r²SCAN single point with band energies, 2 runs (10 atoms, 98 k-points): 6 s (bands at 7 k-points) and 10 s (bands at 91 k-points) on 4 vCPUs (AMD EPYC).", "r²SCAN+SOC single point with band energies (10 atoms, 98 k-points, with a search for the band edges over many further k-points): 10 s on 16 vCPUs (AMD EPYC).", "Together these used 9.9 vCPU-minutes.", "Of these, the runs added for a hybrid functional (methods run: HSE06) used 4.8 vCPU-minutes.", "Of these, the runs added for a study of the band edges with spin–orbit coupling (methods run: r²SCAN, r²SCAN+SOC) used 5.1 vCPU-minutes.", "A calculation may also rest on runs that weren't added for it."]}}